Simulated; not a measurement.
{"formula": "WO(PO4)", "space_group": "P2_12_12_1", "property": "electronic permittivity and Born charges", "method": {"name": "HSE06 perturbation theory, with the ions held, on the structure from r²SCAN+U (U = 3 eV on W), in its magnetic order and averaged over that order's domains", "program": "dft", "known_error": "In our tests of HSE06 on 15 magnetic insulators, beside four in which it gave no value or didn't finish, the electronic permittivity was typically 6% from the measured one, and no crystal's mean error was much over 10%, except in two compounds of Eu, whose values were 20 and 51% too high, but no tested crystal had a moment on a 4d or 5d metal."}, "notes": ["The indices and the reflectance, at normal incidence, hold well below the gap and above the vibrations, and the polarisability is by Clausius and Mossotti's relation. A single permittivity is a mean over directions, and the single index and the reflectance follow from the mean electronic permittivity. The principal indices are listed lowest first, and the birefringence is their spread.", "Tensors have x along a and y in the plane of a and b, and a Born tensor is that of the atom at its site's listed position, with a row for each direction of the field. An element's sites are numbered in the structure's order.", "The structure's stability wasn't tested in HSE06.", "The values leave out spin–orbit coupling.", "The remaining notes are on the crystal's structure and ground state.", "The gap in r²SCAN+U may be too narrow, but a U on Mo or W can also open a gap in a crystal that is really a metal.", "The magnetic orders were compared without spin–orbit coupling, which is strong on W, and can change which is lowest.", "r²SCAN+U can choose the wrong magnetic order, or give one to a crystal that really has none.", "A U can give moments to a compound with one d electron that really has none, as it does the metal SrVO₃, and VO₂, whose ions really pair.", "With a U, an order of the d orbitals can distort a crystal far more than it really does."], "caution": "Some of these results are doubtful; see the notes after them.", "values": {"electronic_permittivity": 4.18, "refractive_index": 2.04, "principal_refractive_indices": [1.873, 2.037, 2.21], "birefringence": 0.337, "reflectance_below_the_gap": 0.118, "electronic_polarisability_Å3_per_formula_unit": 11.9, "electronic_permittivity_tensor": [[4.88, 0, 0], [0, 4.15, 0], [0, 0, 3.51]], "born_charges_e": [{"site": "W", "mean": 6.08, "tensor": [[6.85, 0.39, 0.06], [1.18, 5.92, 0.93], [-0.8, 0.33, 5.48]]}, {"site": "P", "mean": 5.35, "tensor": [[5.06, -0.45, 0.62], [0.4, 5.72, 0.05], [-0.58, -0.45, 5.28]]}, {"site": "O1", "mean": -1.75, "tensor": [[-2.75, 1.25, -0.65], [0.85, -1.56, 0.28], [-0.48, 0.41, -0.95]]}, {"site": "O2", "mean": -2.45, "tensor": [[-3.33, 1.64, 0.79], [1.69, -2.51, -0.67], [0.97, -0.88, -1.51]]}, {"site": "O3", "mean": -2.69, "tensor": [[-3.84, 1.84, 0.9], [1.99, -2.7, -0.64], [1.05, -0.8, -1.52]]}, {"site": "O4", "mean": -2.3, "tensor": [[-1.04, 0.05, 0.29], [-0.17, -1.47, -0.96], [-0.16, -1.45, -4.4]]}, {"site": "O5", "mean": -2.25, "tensor": [[-0.96, -0.15, -0.15], [-0.17, -3.41, -2.38], [0.07, -1.26, -2.39]]}]}, "structure": {"cell": {"a": 5.197, "b": 6.65, "c": 11.21}, "sites": [["W", "4a", 0.2484, 0.079, 0.0636], ["P", "4a", 0.2343, 0.7201, 0.8433], ["O", "4a", 0.0166, 0.2753, 0.9841], ["O", "4a", 0.0332, 0.1245, 0.6482], ["O", "4a", 0.0648, 0.429, 0.3914], ["O", "4a", 0.2014, 0.2384, 0.2133], ["O", "4a", 0.2457, 0.915, 0.914]], "relaxed_in": "r²SCAN+U (U = 3 eV on W)", "starting_structure": "a calculated one from the Materials Project"}, "ground_state": {"method": "r²SCAN+U", "program": "dft", "energy_above_hull_meV_per_atom": 0, "magnetic_order": "ferromagnetic"}, "notes_on_the_results": {"notes": ["Where the gap without exact exchange is narrow or closed, as it is here, HSE06's electronic permittivity can be far off.", "The remaining notes are on the crystal's structure and ground state.", "The crystal's relaxation began in space group Pnma with 28 atoms in the primitive cell, and didn't keep that symmetry."]}, "run_times": {"this_property": ["HSE06 single point (28 atoms, 24 k-points, spin-polarised): 13 min on 16 vCPUs (AMD EPYC).", "HSE06 DFPT permittivity and Born charges with their ground state (28 atoms, 24 k-points, further k-points of its own for the field's response, spin-polarised): 18 min on 32 vCPUs (AMD EPYC).", "Together these used 13 vCPU-hours."]}}